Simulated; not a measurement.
{"formula": "Na2Co(NO3)4", "space_group": "P2_1/c", "property": "Bader charges", "method": {"name": "r²SCAN+U (U = 2.3 eV on Co), with Bader's analysis of the density", "program": "our DFT code", "known_error": "In our tests on over 100 crystals, our DFT code's and VASP's mean charges of an element differed by 0.01 e in the median, and by about 0.3 e at most, in perchlorates, where our DFT code's match a calculation with all the electrons."}, "notes": ["Sites are numbered by element in the order of the structure's list, and are given only where an element's atoms differ by 0.05 e or more.", "A Bader charge is not an oxidation state: in a salt it's usually smaller, and in an alloy it also counts how the atoms share the space.", "Our own script averages the atoms' charges, and gives any maximum of the density on a bond between two like atoms of a non-metal or metalloid to those atoms.", "The remaining notes are on the crystal's structure and ground state.", "In our tests on oxides, the gap in r²SCAN with a U missed measured ones by 0.5 eV on average, and was about as often too wide as too narrow.", "r²SCAN+U can choose the wrong magnetic order, or give one to a crystal that really has none."], "caution": "The crystal's structure or ground state is in some doubt; see the notes after the results.", "values": {"mean_charges_e": {"Na": 0.91, "Co": 1.45, "N": 0.9, "O": -0.57}, "charges_of_unlike_sites_e": {"O1": -0.62, "O2": -0.54, "O3": -0.55, "O4": -0.55, "O5": -0.56, "O6": -0.59, "O7": -0.62, "O8": -0.54, "O9": -0.48, "O10": -0.64, "O11": -0.63, "O12": -0.55}, "mean_basin_volumes_Å3": {"Na": 8.8, "Co": 10.0, "N": 5.8, "O": 15.4}}, "structure": {"cell": {"a": 10.651, "b": 7.686, "c": 15.487, "beta": 130.52}, "sites": [["Na", "4e", 0.1326, 0.1732, 0.1725], ["Na", "4e", 0.3332, 0.6605, 0.337], ["Co", "4e", 0.2719, 0.557, 0.0286], ["N", "4e", 0.0525, 0.0439, 0.3118], ["N", "4e", 0.1797, 0.721, 0.6101], ["N", "4e", 0.3439, 0.2307, 0.0944], ["N", "4e", 0.4729, 0.2309, 0.9039], ["O", "4e", 0.029, 0.5273, 0.8749], ["O", "4e", 0.0644, 0.6004, 0.2831], ["O", "4e", 0.1248, 0.6771, 0.5142], ["O", "4e", 0.1607, 0.6364, 0.6686], ["O", "4e", 0.1979, 0.0543, 0.3508], ["O", "4e", 0.2087, 0.2186, 0.5648], ["O", "4e", 0.263, 0.637, 0.1508], ["O", "4e", 0.3812, 0.1291, 0.9008], ["O", "4e", 0.3961, 0.0828, 0.1241], ["O", "4e", 0.3837, 0.7356, 0.0006], ["O", "4e", 0.4287, 0.153, 0.592], ["O", "4e", 0.4336, 0.1936, 0.3184]], "relaxed_in": "r²SCAN+U (U = 2.3 eV on Co)", "starting_structure": "a calculated one from the Materials Project"}, "ground_state": {"method": "r²SCAN+U", "program": "our DFT code", "energy_above_hull_meV_per_atom": 0, "magnetic_order": "ferromagnetic", "kind_of_order_is_decided_in_this_method": false}, "notes_on_the_results": {"notes": ["The basins leave out 2% of the cell, where the density is under 0.001 electrons per bohr³.", "The remaining notes are on the crystal's structure and ground state.", "The magnetic order is undecided, since the lowest states are too close to rank with confidence."]}, "run_times": {"this_property": ["Our DFT code, r²SCAN+U single point with Bader charges (76 atoms, 48 k-points, spin-polarised): 5.3 min on 16 vCPUs (Intel Xeon)."]}}